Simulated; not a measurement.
{"formula": "MgZn3S4", "space_group": "P-43m", "property": "pair of antisites", "of": {"defect": "Mg and Zn on each other's sites", "charge": 0}, "method": {"name": "r²SCAN supercell, relaxed in a fixed cell", "program": "dft", "known_error": "It wasn't checked against measurement; in our tests larger cells changed it by up to 0.52 eV, and may change it by more where the two atoms aren't neighbours or leave their sites."}, "notes": ["Two nearby atoms of unlike elements, from among Mg and Zn, were exchanged in a supercell of 64 atoms that repeats every 10.9 Å, and all atoms were relaxed in the fixed cell.", "Only the neutral defect was calculated, though in a crystal with a gap a charged one may cost less.", "The remaining notes are on the crystal's structure and ground state.", "The gap in r²SCAN is typically 20 to 30% too narrow, by our tests."], "values": {"energy_to_exchange_two_nearby_atoms_eV": -0.04}, "structure": {"cell": {"a": 5.458}, "sites": [["Mg", "1a", 0, 0, 0], ["Zn", "3c", 0, 0.5, 0.5], ["S", "4e", 0.2562, 0.2562, 0.2562]], "relaxed_in": "r²SCAN", "starting_structure": "a calculated one from the Materials Project"}, "ground_state": {"method": "r²SCAN", "program": "dft", "energy_above_hull_meV_per_atom": 19, "magnetic_order": "none"}, "notes_on_the_results": {"notes": ["The pair is Mg–Zn (3.86 Å), whose exchange takes −0.04 eV. Since that is below zero, the crystal is lower with some atoms exchanged than in this order.", "The mean distance to the atoms that were nearest to each site goes from 2.42 to 2.34 Å with Zn on Mg's site (4 S) and from 2.34 to 2.43 Å with Mg on Zn's site (4 S).", "The crystal's gap in r²SCAN is 2.94 eV, and the swap leaves no level deep in it, and no free electrons or holes.", "A learned potential (PET-OMat) gave DFT its first guess, and found no other low minimum by pushing the atoms around this pair, leaving aside any in which it goes back."]}, "run_times": {"this_property": ["The learned potential PET-OMat, relaxations of a supercell with an antisite pair (64 atoms, 1 defect position): 23 s on 16 vCPUs (AMD EPYC).", "r²SCAN relaxation in a fixed cell, 2 runs (64 atoms, 4 k-points): 13 s (4 steps) and 28 s (3 steps) on 16 vCPUs (Intel Xeon).", "r²SCAN single point, 3 runs (64 atoms): from 17 s (4 k-points, spin-polarised) to 46 s (3×3×3 k-mesh) on 16 vCPUs, summing to 91 s.", "r²SCAN single point, 2 runs (8 atoms): 5 s (6×6×6 k-mesh) and 5 s (32 k-points) on 4 vCPUs (Intel Xeon 6975P-C).", "Together these used 42 vCPU-minutes.", "Its runs, timed or not, include those on the perfect crystal."]}}